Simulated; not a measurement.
{"formula": "Rh4Sb", "space_group": "I4/m", "property": "optical response and colour of a metal", "method": {"name": "r²SCAN", "program": "dft", "known_error": "In our tests on 21 metals, its reflectance near 633 nm missed the measured one by 4 percentage points in the median, but by 19 to 28 in copper, TiN and AuAl₂, and in an earlier test by 38 in VN."}, "notes": ["The spectrum is that of independent particles, without local fields or spin–orbit coupling. The free electrons' damping isn't calculated, but taken as 0.1 eV. The transitions between bands are smeared by 0.1 eV, and their lifetimes, which would smooth peaks and dips, are left out.", "A reflectance is a flat surface's at normal incidence, and the colour is that of its mirror reflection in daylight. They and ε are means over polarisations. The film is free-standing and has that mean ε, and the sunlight is AM1.5G. The sphere is far smaller than the wavelength, and a value for a range is a mean over photon energy.", "The lowest plasmon is taken as the first energy at which ε₁ rises through zero with an ε₂ under 2, or under 5 if that zero is sharp. The strongest peak of energy loss can lie far higher. Over 8 eV ε₁ often grazes zero, so the plasmon can be many eV wide, and another zero could have counted. Its energy hasn't been tested against measurement."], "structure": {"cell": {"a": 6.108, "c": 3.978}, "sites": [["Rh", "8h", 0.1938, 0.3955, 0], ["Sb", "2a", 0, 0, 0]], "relaxed_in": "r²SCAN", "starting_structure": "a calculated one from the Alexandria database"}, "values": {"unscreened_plasma_energy_of_free_electrons_eV": 3.55, "least_unscreened_plasma_energy_over_polarisations_eV": 3.33, "polarisation_of_plasmon_and_onset": "along c", "lowest_plasmon_eV": 22.81, "interband_onset_eV": null, "reflectance_percent": {"450 nm": 64, "550 nm": 71, "633 nm": 74, "650 nm": 73}, "permittivity_at_633_nm": {"ε1": -20, "ε2": 36}, "interband_ε2": {"0.5 eV": 113, "0.75 eV": 86, "1 eV": 71, "1.25 eV": 57, "1.5 eV": 53, "2 eV": 33, "3 eV": 14, "5 eV": 6.9}, "plasmonic_quality_−ε1/ε2_at_633_nm": 0.56, "colour_CIELAB": {"L*": 87, "a*": 2, "b*": 6, "C*": 6}, "sunlight_absorbed_by_an_opaque_piece_percent": 30, "daylight_through_a_10_nm_film_percent": 16, "width_of_hyperbolic_range_eV": 0.0, "absorption_of_a_small_sphere_in_water_um2_per_um3": {"400 to 700 nm": 12, "700 to 1350 nm": 2.6}, "mean_interband_ε2_from_800_to_2500_nm": 73}, "ground_state": {"method": "r²SCAN", "program": "dft", "energy_above_hull_meV_per_atom": 60, "magnetic_order": "none"}, "notes_on_the_results": {"notes": ["The free electrons' plasma energy is 3.55 eV (3.3 across c and 4.0 along c). The plasmon is given for light polarised along c, where the crystal conducts best. That polarisation's ε₁ first rises through zero at 5.83 eV, but with an ε₂ of 4.9 that is too damped to count as a plasmon. With such a loss a zero counts only if its width is under a fifth of its energy, and this one's width is 2.19 eV. The lowest zero that is sharp, or has little loss, is the plasmon at 22.81 eV.", "For light polarised along c, the ε₂ of the transitions between bands is already over 1 at 0.3 eV, the lowest energy that is looked at, so no onset is given. A clear window, in which it stays under 1 just above the plasmon, is looked for only where the plasmon lies under 5 eV.", "At 633 nm, depending on the polarisation, it reflects 71% across c and 78% along c, a contrast of 6 points by the unrounded values.", "The absorption of a small sphere of it in water has no strong, clear peak between 0.5 and 5 eV, but rises to 77 μm² per μm³ by 5 eV. The sphere's plasmon needs ε₁ near −3.5 and a small ε₂.", "From 5.84 eV to 6.60 eV, ε₁ is negative for one polarisation and positive for another, and that is the widest of several such stretches. But to count as hyperbolic it has to be larger in size than ε₂ in both, and no such range is 0.05 eV wide. Within that stretch it comes nearest at 6.28 eV, where ε is −0.65 + 5.0i across c and 0.29 + 5.6i along c."]}, "run_times": {"this_property": ["r²SCAN single point with independent-particle optics (5 atoms, 864 k-points, 432-point k-mesh for the optics, 87 bands, k·p interpolation between the k-points): 49 s on 4 vCPUs (AMD EPYC)."]}}